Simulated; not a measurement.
{"property": "capture of carriers at a defect's level", "host": "α-quartz SiO₂", "formula": "SiO2", "space_group": "P3_221", "defect": "C on a site of O next to Mg on a site of Si", "symbol": "C_O–Mg_Si", "level": "(0/-1)", "method": "Every value is calculated by DFT, and not measured, in our plane-wave PAW DFT code. Each is under its method's name: the screened hybrid HSE06; DD-r²SCAN, which is r²SCAN with a share of 1/ε∞ = 0.417 of unscreened exact exchange; the middle-range hybrid HISS; or plain r²SCAN, whose gap is too narrow. The cell has 144 sites, on r²SCAN's lattice, with one mean-value k-point and smooth cutoffs centred on 510 eV (HSE06 and HISS) and 540 eV (DD-r²SCAN and r²SCAN). Each charge's start came from a search of many sites, shapes and spins in r²SCAN and HSE06, on an earlier build. HSE06 relaxed those starts. To find two states that a downhill path joins, one charge's structure is then given the other charge and relaxed. Each method relaxed both states at those spins, and followed each along the line through the minima, with closed shells kept unpolarised. Lower electronic states were searched for at both minima's structures, and not at the other points. The points take a looser SCF tolerance than the default, which moved a test's energy by under 0.2 meV. Where the carrier leaves its orbital on the defect, the difference of the two curves is extended as a straight line. Levels have Kumagai and Oba's correction (Phys. Rev. B 89, 195205), and count from that method's own band edges. The ions beyond the cell are added, as a second vibration that a point charge displaces, to the relaxation energies, Huang–Rhys factors, light, barriers and cross-sections. Cross-sections follow Alkauskas, Yan and Van de Walle (Phys. Rev. B 90, 075202), on each method's anharmonic curves. All take HSE06's electron–phonon coupling with the bands within 26 meV of the edge, uncorrected for the cell's charge, and a point charge's Sommerfeld factor at HSE06's harmonic mean mass. That analysis is by our own code. There is no spin–orbit coupling, dispersion term, vibrational entropy or narrowing of the gap by vibrations.", "lab_check": {"result": "This kind missed most of the marks that were set before it was compared with measurements. Only its levels passed. The figures are HSE06's, mostly for Si, Ge and GaN, and no gate oxide or silicon nitride was checked.", "levels": "Passed in HSE06 and DD-r²SCAN, and missed in the other two. 55 of 57 were found, and missed by 0.13 eV on average (10% of the gap), and by up to 0.67. DD-r²SCAN's missed by 0.13, HISS's by 0.18 and r²SCAN's by 0.28. Differences within a host missed by 0.14 eV, which is 90% of their mean size, though those over 0.2 eV had the right sign in 93% of pairs. The only three in oxides (Ga₂O₃ and ZnO) were all about 0.4 eV too shallow (34 to 71% of their depth). HSE06's gaps of GaN and AlN are 8% too narrow, and the other hybrids' 5 to 16% too wide. Oxides' gaps may be further off.", "relaxation_energies": "Missed. 20 were too large by 0.17 eV on average (53% of the measured mean), as an offset and not a factor, and the other hybrids' were larger still. In GaN about 0.07 eV of that comes from how the measured ones are defined. Changes within a host were good to 28%, and those over 0.1 eV had the right sign in 96% of pairs. Ten phonon energies were 37% too low, largely as they leave out the ions beyond the cell.", "light": "Missed. All 16 energies were too low, by 0.45 eV on average (17%; DD-r²SCAN's missed by 12% and HISS's by 11%) and by up to 1.3 in ZnO, though changes over 0.2 eV within a host all had the right sign. Ten widths in GaN were within 11% on average, but their order was unreliable.", "cross_sections": "Missed badly. 30 of 44 got a value. The 16 that release under three times their relaxation energy were off by a median factor of 10, and by up to 10⁵. The other 14 were off by a median factor of about 6,000, and by up to 10¹⁰ or more, nearly all too low, as were all 7 at attractive centres.", "barriers": "Missed. The cross-sections' own had a value for only 11, which missed by 0.02 eV on average, or as much as their size. Of the 16 classical barriers on the curves, 8 were under 0.1 eV, and the rest were 0.12 to 2.3 eV. So a high barrier or a small cross-section here doesn't show that the real capture is slow."}, "known_error": "A random sample, of 69 levels of 25 defects, was repeated in HSE06 in a cell about twice as large, at one k-point. In gaps over 2 eV the levels moved by 0.3% of the gap on average, the relaxation energies by 1.5% of their mean and the barriers by 5% of theirs. In narrower gaps those were 1.3%, 7% and 27%, the last mostly in a few cases. Cross-sections typically moved under twofold, but at worst by over 10⁵ (in Ge). By the later, fuller set of those repeats, about one in nine distances between the minima, and one in seven Huang–Rhys factors, moved by 10% or more. Searching 26 crossings in all coordinates changed their barriers by about 20% of their mean, and lowered 5 by over 0.1 eV. In a small cell, VASP's HSE06 repeated 172 sums of the two relaxation energies to 0.3% of their mean in the wider gaps, and to 0.5% in the narrower. In one more it ended in another electronic state, and was 55% higher. A barrier that rests on an extended curve is rough. Searching 61 defects again, with three times the random moves, found a lower state at 7 of their 183 stable charges (4%).", "definitions": "Q is the mass-weighted distance along the straight line from the higher charge's minimum (x = 0) to the lower's (x = 1). A charge's relaxation energy is its energy at the other's structure above its own minimum. Its phonon energy is from the cell's curvature along Q about that minimum, and its Huang–Rhys factor counts the phonons in its relaxation. A barrier on the curves is the least classical energy at which the two states meet, with the carrier at its band's edge. Tunnelling or a crossing off the line can make a real activation energy far lower, and a repulsive centre's field adds to it. Marcus's is (released − λ)²/4λ, for the mean relaxation energy λ, where the two are within twofold. A capture is inverted if it releases more than the final charge's relaxation energy. Light's energies are vertical ones, between the level and that band's edge. They're given where they lie in the gap and both charges keep the carrier on the defect, and don't show that it glows. A width is at half height, for a Gaussian. It takes one vibration along the line for all those in the cell, and so is narrower than they would give wherever soft and stiff ones both take part. A cross-section is for direct capture by many phonons alone, into one final structure, and is the coefficient over √(3kT/m), with the density-of-states mass. It leaves out capture through excited or hydrogen-like states, other vibrations, Auger capture and light, so a real one can be far larger. The carrier is taken to be in its band, though many oxides trap holes by themselves. A host's atom between the sites, with an empty site beside it, has sometimes just swung aside by about 1 Å, with its bonds whole. A small v is a vacancy.", "notes_with_values_in_HSE06_unless_they_name_another_method": ["Some of these results are doubtful; see the notes after them."], "band_gap_eV": {"HSE06": 7.82, "DD-r²SCAN": 10.58, "HISS": 8.97, "r²SCAN": 6.61}, "level_above_valence_band_eV": {"HSE06": 5.06, "DD-r²SCAN": 6.95, "HISS": 5.85, "r²SCAN": 4.24}, "distance_between_the_minima_u½Å": {"HSE06": 4.94, "DD-r²SCAN": 5.3, "HISS": 5.22, "r²SCAN": 5.04}, "longest_move_of_an_atom_Å": {"HSE06": 0.42, "DD-r²SCAN": 0.4, "HISS": 0.4, "r²SCAN": 0.45}, "part_of_each_relaxation_energy_from_ions_beyond_the_cell_eV": 0.33, "states": [{"charge": 0, "net_spin_μB": 2, "structure_in_HSE06": "One C lies between the sites, with 1 O at 1.30 Å, 1 Si at 1.84 Å and 1 Mg at 2.39 Å. One Mg lies between the sites, with 3 O at 1.84 to 2.16 Å and 1 C at 2.39 Å. A 2-fold site of O is empty, 1.34 Å from the C and 1.69 Å from the Mg. A 4-fold site of Si is empty, 1.40 Å from the C and 1.43 Å from the Mg. The two empty sites are 1.61 Å apart. Those two atoms are 2.39 Å apart.", "relaxation_energy_eV": {"HSE06": 1.65, "DD-r²SCAN": 1.79, "HISS": 1.76, "r²SCAN": 1.58}, "phonon_energy_meV": {"HSE06": 21, "DD-r²SCAN": 20, "HISS": 20, "r²SCAN": 20}, "Huang_Rhys_factor": {"HSE06": 67.0, "DD-r²SCAN": 74.0, "HISS": 73.0, "r²SCAN": 65.0}}, {"charge": -1, "net_spin_μB": 1, "structure_in_HSE06": "One C lies between the sites, with 1 O at 1.40 Å, 1 Si at 1.79 Å and 1 Mg at 2.06 Å. One Mg lies between the sites, with 3 O at 1.85 to 2.42 Å and 1 C at 2.06 Å. A 2-fold site of O is empty, 1.09 Å from the C and 1.70 Å from the Mg. A 4-fold site of Si is empty, 1.30 Å from the C and 1.13 Å from the Mg. The two empty sites are 1.61 Å apart. Those two atoms are 2.06 Å apart.", "relaxation_energy_eV": {"HSE06": 1.75, "DD-r²SCAN": 1.9, "HISS": 1.87, "r²SCAN": 1.7}, "phonon_energy_meV": {"HSE06": 24, "DD-r²SCAN": 24, "HISS": 24, "r²SCAN": 23}, "Huang_Rhys_factor": {"HSE06": 61.0, "DD-r²SCAN": 67.0, "HISS": 66.0, "r²SCAN": 62.0}}], "electron_capture": {"reaction": "C_O–Mg_Si(0) + e⁻ → C_O–Mg_Si(-1)", "centre": "neutral", "energy_released_eV": {"HSE06": 2.77, "DD-r²SCAN": 3.63, "HISS": 3.12, "r²SCAN": 2.37}, "barrier_rests_on_an_extended_curve_in": "DD-r²SCAN and HISS", "barrier_on_the_curves_eV": {"r²SCAN": 0.08}, "Marcus's_barrier_eV": {"HSE06": 0.17, "DD-r²SCAN": 0.44, "HISS": 0.24, "r²SCAN": 0.08}, "emitted_light_eV": {"HSE06": 1.02, "DD-r²SCAN": 1.74, "HISS": 1.25, "r²SCAN": 0.67}, "its_width_at_0_K_eV": {"HSE06": 0.61, "DD-r²SCAN": 0.62, "HISS": 0.62}, "absorbed_light_that_frees_the_carrier_eV": {"HSE06": 4.41, "DD-r²SCAN": 5.42, "HISS": 4.88, "r²SCAN": 3.95}, "direct_multiphonon_cross_section_at_300_K_cm²": {"HSE06": 9e-19, "DD-r²SCAN": 1.1e-21, "HISS": 1.6e-19, "r²SCAN": 8.9e-18}, "its_range_among_the_hybrids_in_decades": 2.9, "in_HSE06": {"coupling_eV_per_u½Å": 0.0013, "coupling_taken_at": "C_O–Mg_Si(-1)", "Sommerfeld_factor_at_300_K": 1.0, "coefficient_at_300_K_cm³_per_s": 1.5e-11, "cross_section_cm²": {"150 K": 4.8e-19, "450 K": 1.6e-18}, "its_activation_energy_near_300_K_eV": 0.03}}, "hole_capture": {"reaction": "C_O–Mg_Si(-1) + h⁺ → C_O–Mg_Si(0)", "centre": "attractive", "energy_released_eV": {"HSE06": 5.06, "DD-r²SCAN": 6.95, "HISS": 5.85, "r²SCAN": 4.24}, "barrier_rests_on_an_extended_curve_in": "HSE06 and r²SCAN", "barrier_on_the_curves_eV": {"HSE06": "over 2.5", "DD-r²SCAN": "over 2.5", "HISS": "over 2.5"}, "Marcus's_barrier_eV": {"HSE06": 1.66, "DD-r²SCAN": "over 2.5", "HISS": 2.25, "r²SCAN": 1.03}, "emitted_light_eV": {"HSE06": 3.41, "DD-r²SCAN": 5.16, "HISS": 4.09, "r²SCAN": 2.66}, "its_width_at_0_K_eV": {"HSE06": 0.61, "DD-r²SCAN": 0.62, "HISS": 0.62, "r²SCAN": 0.6}, "absorbed_light_that_frees_the_carrier_eV": {"HSE06": 6.81, "DD-r²SCAN": 8.84, "HISS": 7.72, "r²SCAN": 5.94}, "doubts_on_the_cross_section": "In HSE06 the capture releases over three times its relaxation energy, where one vibration gives far too little, and other routes usually take over. An attractive centre often captures much faster through its hydrogen-like states.", "direct_multiphonon_cross_section_at_300_K_cm²": {"HSE06": "under 1e-24", "DD-r²SCAN": "under 1e-24", "HISS": "under 1e-24", "r²SCAN": "under 1e-24"}, "in_HSE06": {"coupling_eV_per_u½Å": 0.0023, "coupling_taken_at": "C_O–Mg_Si(0)", "Sommerfeld_factor_at_300_K": 63.0}}, "agreement_between_methods": {"the_level_lies": {"in the gap's upper half": "HSE06, DD-r²SCAN, HISS and r²SCAN"}, "the_lower_barrier_on_the_curves_is": {"the electron's": "HSE06, DD-r²SCAN, HISS and r²SCAN"}, "the_electron's_capture_is": {"inverted": "HSE06, DD-r²SCAN, HISS and r²SCAN"}, "the_hole's_capture_is": {"inverted": "HSE06, DD-r²SCAN, HISS and r²SCAN"}, "range_of_λ_among_the_hybrids_as_percent_of_its_mean": 8}, "atoms_in_HSE06": {"orbital_that_takes_the_carrier": "By Löwdin's projections at x = 0.5 and one k-point, which can make like atoms differ, it has 60% on C1 (mostly p), 13% on O1 (mostly p), 7% on Mg1 (mostly s) and 6% on Si1 (mostly p), and 0% on the half of the atoms that is furthest from the defect.", "bonds_and_near_distances_that_change_most_Å_from_0_to_-1": ["C1–Mg1 2.393 → 2.064", "O5–Mg1 2.159 → 2.422", "O1–C1 1.304 → 1.400", "Si2–O1 1.665 → 1.604", "Si1–C1 1.841 → 1.792", "O2–Si3 1.641 → 1.600"], "columns": "atom | place at x = 0, in Å from the defect's middle | move to x = 1, in Å | moments at x = 0 and 1, in μB | Bader charges likewise", "nearest_atoms": ["C1 | 0.04 -0.37 -1.08 | -0.26 0.10 0.18 | 1.16 0.62 | -0.19 -0.84", "Mg1 | 0.23 0.39 1.18 | 0.02 -0.32 -0.09 | 0.09 0.03 | 1.75 1.71", "O1 | 0.08 -1.67 -1.07 | -0.07 0.07 -0.20 | 0.31 0.12 | -1.40 -1.46", "Si1 | -1.12 0.95 -1.64 | -0.12 -0.01 -0.10 | 0.19 0.12 | 3.26 3.21", "O2 | -1.61 1.89 -0.40 | -0.31 0.10 -0.26 | 0.02 0.01 | -1.69 -1.69", "O3 | -0.89 -0.99 1.68 | 0.04 -0.17 0.27 | 0.02 0.01 | -1.65 -1.66", "O4 | 1.96 -0.23 0.97 | 0.12 0.03 0.09 | 0.03 0.00 | -1.65 -1.66", "O5 | -0.50 1.83 2.61 | -0.01 -0.03 -0.01 | 0.00 0.00 | -1.70 -1.70", "Si2 | 1.10 -2.89 -1.55 | -0.07 0.09 0.02 | 0.04 0.02 | 3.35 3.34", "Si3 | -2.22 3.26 0.26 | -0.04 0.03 -0.07 | 0.00 0.00 | 3.35 3.35"]}, "curves_in_HSE06": {"columns": "x | Q in u½Å | the cell's energy in eV above its own minimum, of C_O–Mg_Si(0) | of C_O–Mg_Si(-1). Brackets mark a point that the curve leaves out, as one charge's electrons are changing their state there or before it, and a dash one that wasn't obtained.", "points": ["-1.28 | -6.33 | 2.648 | –", "-0.99 | -4.91 | 1.445 | –", "-0.69 | -3.38 | 0.631 | (3.310)", "-0.34 | -1.66 | 0.143 | 2.340", "0.00 | 0.00 | 0.000 | 1.417", "0.25 | 1.23 | 0.077 | 0.846", "0.50 | 2.47 | 0.312 | 0.398", "0.75 | 3.70 | 0.720 | 0.104", "1.00 | 4.94 | 1.315 | 0.000", "1.29 | 6.38 | 2.258 | 0.155", "1.57 | 7.77 | 3.398 | 0.606", "1.87 | 9.21 | 4.790 | 1.398", "2.18 | 10.76 | (6.406) | 2.590"]}, "host_crystal": {"primitive_cell_Å": ["4.9192 0.0000 0.0000", "-2.4596 4.2602 0.0000", "0.0000 0.0000 5.4160"], "supercell_matrix": [[-2, 1, 0], [-2, -3, 0], [2, 1, 2]], "nearest_image_Å": 13, "means_over_directions_in_r²SCAN": {"optical_permittivity": 2.4, "static_permittivity": 4.5, "mean_longitudinal_optical_phonon_meV": 124}, "masses_of_one_band_and_valley_in_HSE06": {"electron": {"density_of_states": 0.49, "harmonic_mean": 0.49}, "hole": {"density_of_states": 4.2, "harmonic_mean": 3.0}}}, "notes_on_the_results": {"notes_with_values_in_HSE06_unless_they_name_another_method": ["This C_O–Mg_Si(0) lies 0.08 eV above the lowest that was found at that charge, and so is metastable. The level between the two charges' lowest states is at 5.14 eV from the valence band's edge.", "In C_O–Mg_Si(0), C has left its site.", "In C_O–Mg_Si(0), Mg has left its site.", "In C_O–Mg_Si(-1), C has left its site.", "In C_O–Mg_Si(-1), Mg has left its site.", "A level that involves a strongly relaxed state can depend on the cell. "]}, "run_times": ["HSE06 relaxation and search for lower electronic states in our DFT code, 4 runs (144 atoms): 20 to 28 s each on one H100.", "HSE06 in our DFT code: both charges' relaxations, the points of both curves, and the searches for lower electronic states (144 atoms): 147 s on one H100.", "HSE06 relaxation of the perfect supercell, and band edges in the primitive cell, in our DFT code (144 atoms): 15 s on one H200.", "HSE06 electron–phonon couplings with the band edges in our DFT code (144 atoms): 130 s on one H100.", "DD-r²SCAN in our DFT code: both charges' relaxations, the points of both curves, and the searches for lower electronic states (144 atoms): 238 s on one H100.", "DD-r²SCAN relaxation of the perfect supercell, and band edges in the primitive cell, in our DFT code (144 atoms): 14 s on one H200.", "HISS in our DFT code: both charges' relaxations, the points of both curves, and the searches for lower electronic states (144 atoms): 245 s on one H100.", "HISS relaxation of the perfect supercell, and band edges in the primitive cell, in our DFT code (144 atoms): 24 s on one H200.", "r²SCAN in our DFT code: both charges' relaxations, the points of both curves, and the searches for lower electronic states (144 atoms): 671 s on 32 vCPUs (AMD EPYC 9755).", "r²SCAN relaxation of the perfect supercell, and band edges in the primitive cell, in our DFT code (144 atoms): 10 s on 32 vCPUs (AMD EPYC)."]}